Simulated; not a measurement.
{"property": "capture of carriers at a defect's level", "host": "Hf₀.₅Zr₀.₅O₂ in hafnia's polar orthorhombic form, with Hf and Zr in alternate (001) planes", "formula": "HfZrO4", "space_group": "Pc", "defect": "Ga on a site of Hf next to N on a site of O", "symbol": "Ga_Hf–N_O", "level": "(0/-1)", "lies_on": "site 2 of O's 4 kinds (2 Hf and 1 Zr at a mean 2.11 Å in the crystal)", "series": ["Capture at the levels of Ga_Hf–N_O in Hf₀.₅Zr₀.₅O₂ in hafnia's polar orthorhombic form, with Hf and Zr in alternate (001) planes", "Capture at the (0/-1) level of Ga_Hf in Hf₀.₅Zr₀.₅O₂ in hafnia's polar orthorhombic form, with Hf and Zr in alternate (001) planes, alone and with a neighbouring defect", "Capture at the (0/-1) level of N_O in Hf₀.₅Zr₀.₅O₂ in hafnia's polar orthorhombic form, with Hf and Zr in alternate (001) planes, alone and with a neighbouring defect"], "method": "Every value is calculated by DFT, and not measured, in our plane-wave PAW DFT code. Each is under its method's name: the screened hybrid HSE06; DD-r²SCAN, which is r²SCAN with a share of 1/ε∞ = 0.205 of unscreened exact exchange; the middle-range hybrid HISS; or plain r²SCAN, whose gap is too narrow. The cell has 144 sites, on r²SCAN's lattice, with one mean-value k-point and smooth cutoffs centred on 510 eV (HSE06 and HISS) and 540 eV (DD-r²SCAN and r²SCAN). Each charge's start came from a search of many sites, shapes and spins in r²SCAN and HSE06, on an earlier build. HSE06 relaxed those starts. To find two states that a downhill path joins, one charge's structure is then given the other charge and relaxed. Each method relaxed both states at those spins, and followed each along the line through the minima, with closed shells kept unpolarised. Lower electronic states were searched for at both minima's structures, and not at the other points. The points take a looser SCF tolerance than the default, which moved a test's energy by under 0.2 meV. Where the carrier leaves its orbital on the defect, the difference of the two curves is extended as a straight line. Levels have Kumagai and Oba's correction (Phys. Rev. B 89, 195205), and count from that method's own band edges. The ions beyond the cell are added, as a second vibration that a point charge displaces, to the relaxation energies, Huang–Rhys factors, light, barriers and cross-sections. Cross-sections follow Alkauskas, Yan and Van de Walle (Phys. Rev. B 90, 075202), on each method's anharmonic curves. All take HSE06's electron–phonon coupling with the bands within 26 meV of the edge, uncorrected for the cell's charge, and a point charge's Sommerfeld factor at HSE06's harmonic mean mass. That analysis is by our own code. There is no spin–orbit coupling, dispersion term, vibrational entropy or narrowing of the gap by vibrations.", "lab_check": {"result": "This kind missed most of the marks that were set before it was compared with measurements. Only its levels passed. The figures are HSE06's, mostly for Si, Ge and GaN, and no gate oxide or silicon nitride was checked.", "levels": "Passed in HSE06 and DD-r²SCAN, and missed in the other two. 55 of 57 were found, and missed by 0.13 eV on average (10% of the gap), and by up to 0.67. DD-r²SCAN's missed by 0.13, HISS's by 0.18 and r²SCAN's by 0.28. Differences within a host missed by 0.14 eV, which is 90% of their mean size, though those over 0.2 eV had the right sign in 93% of pairs. The only three in oxides (Ga₂O₃ and ZnO) were all about 0.4 eV too shallow (34 to 71% of their depth). HSE06's gaps of GaN and AlN are 8% too narrow, and the other hybrids' 5 to 16% too wide. Oxides' gaps may be further off.", "relaxation_energies": "Missed. 20 were too large by 0.17 eV on average (53% of the measured mean), as an offset and not a factor, and the other hybrids' were larger still. In GaN about 0.07 eV of that comes from how the measured ones are defined. Changes within a host were good to 28%, and those over 0.1 eV had the right sign in 96% of pairs. Ten phonon energies were 37% too low, largely as they leave out the ions beyond the cell.", "light": "Missed. All 16 energies were too low, by 0.45 eV on average (17%; DD-r²SCAN's missed by 12% and HISS's by 11%) and by up to 1.3 in ZnO, though changes over 0.2 eV within a host all had the right sign. Ten widths in GaN were within 11% on average, but their order was unreliable.", "cross_sections": "Missed badly. 30 of 44 got a value. The 16 that release under three times their relaxation energy were off by a median factor of 10, and by up to 10⁵. The other 14 were off by a median factor of about 6,000, and by up to 10¹⁰ or more, nearly all too low, as were all 7 at attractive centres.", "barriers": "Missed. The cross-sections' own had a value for only 11, which missed by 0.02 eV on average, or as much as their size. Of the 16 classical barriers on the curves, 8 were under 0.1 eV, and the rest were 0.12 to 2.3 eV. So a high barrier or a small cross-section here doesn't show that the real capture is slow."}, "known_error": "A random sample, of 69 levels of 25 defects, was repeated in HSE06 in a cell about twice as large, at one k-point. In gaps over 2 eV the levels moved by 0.3% of the gap on average, the relaxation energies by 1.5% of their mean and the barriers by 5% of theirs. In narrower gaps those were 1.3%, 7% and 27%, the last mostly in a few cases. Cross-sections typically moved under twofold, but at worst by over 10⁵ (in Ge). By the later, fuller set of those repeats, about one in nine distances between the minima, and one in seven Huang–Rhys factors, moved by 10% or more. Searching 26 crossings in all coordinates changed their barriers by about 20% of their mean, and lowered 5 by over 0.1 eV. In a small cell, VASP's HSE06 repeated 172 sums of the two relaxation energies to 0.3% of their mean in the wider gaps, and to 0.5% in the narrower. In one more it ended in another electronic state, and was 55% higher. A barrier that rests on an extended curve is rough. Searching 61 defects again, with three times the random moves, found a lower state at 7 of their 183 stable charges (4%).", "definitions": "Q is the mass-weighted distance along the straight line from the higher charge's minimum (x = 0) to the lower's (x = 1). A charge's relaxation energy is its energy at the other's structure above its own minimum. Its phonon energy is from the cell's curvature along Q about that minimum, and its Huang–Rhys factor counts the phonons in its relaxation. A barrier on the curves is the least classical energy at which the two states meet, with the carrier at its band's edge. Tunnelling or a crossing off the line can make a real activation energy far lower, and a repulsive centre's field adds to it. Marcus's is (released − λ)²/4λ, for the mean relaxation energy λ, where the two are within twofold. A capture is inverted if it releases more than the final charge's relaxation energy. Light's energies are vertical ones, between the level and that band's edge. They're given where they lie in the gap and both charges keep the carrier on the defect, and don't show that it glows. A width is at half height, for a Gaussian. It takes one vibration along the line for all those in the cell, and so is narrower than they would give wherever soft and stiff ones both take part. A cross-section is for direct capture by many phonons alone, into one final structure, and is the coefficient over √(3kT/m), with the density-of-states mass. It leaves out capture through excited or hydrogen-like states, other vibrations, Auger capture and light, so a real one can be far larger. The carrier is taken to be in its band, though many oxides trap holes by themselves. A host's atom between the sites, with an empty site beside it, has sometimes just swung aside by about 1 Å, with its bonds whole. A small v is a vacancy.", "notes_with_values_in_HSE06_unless_they_name_another_method": ["In this host HSE06 traps a hole with no defect, about 0.35 eV from its band's edge. So a defect binds one only by as much as its level is deeper than that.", "Some of these results are doubtful; see the notes after them."], "band_gap_eV": {"HSE06": 5.62, "DD-r²SCAN": 6.33, "HISS": 6.49, "r²SCAN": 4.47}, "level_above_valence_band_eV": {"HSE06": 2.16, "DD-r²SCAN": 2.27, "HISS": 2.6, "r²SCAN": 1.18}, "distance_between_the_minima_u½Å": {"HSE06": 6.31, "DD-r²SCAN": 6.27, "HISS": 6.37, "r²SCAN": 6.13}, "longest_move_of_an_atom_Å": {"HSE06": 0.93, "DD-r²SCAN": 0.92, "HISS": 0.95, "r²SCAN": 0.89}, "part_of_each_relaxation_energy_from_ions_beyond_the_cell_eV": 0.29, "states": [{"charge": 0, "net_spin_μB": 0, "structure_in_HSE06": "One Ga lies on a 7-fold site of Hf, with 1 N at 1.99 Å and 5 O at 1.99 to 2.20 Å. One N lies 0.39 Å from a 3-fold site of O, with 1 O at 1.50 Å, 1 Ga at 1.99 Å, 1 Hf at 2.27 Å and 2 Zr at 2.30 to 2.94 Å. Those two atoms are 1.99 Å apart. Of the host's other atoms, these have drawn apart: O–Hf from 2.14 to 3.19 Å.", "relaxation_energy_eV": {"HSE06": 2.27, "DD-r²SCAN": 2.22, "HISS": 2.5, "r²SCAN": 1.67}, "phonon_energy_meV": {"HSE06": 58, "DD-r²SCAN": 57, "HISS": 63, "r²SCAN": 52}, "Huang_Rhys_factor": {"HSE06": 38.0, "DD-r²SCAN": 38.0, "HISS": 39.0, "r²SCAN": 30.0}}, {"charge": -1, "net_spin_μB": 1, "structure_in_HSE06": "One Ga lies on a 7-fold site of Hf, with 1 N at 1.95 Å and 5 O at 2.00 to 2.15 Å. One N lies on a 3-fold site of O, with 1 Ga at 1.95 Å, 1 Hf at 2.23 Å, 1 Zr at 2.25 Å and 5 O at 2.66 to 2.88 Å. Those two atoms are 1.95 Å apart.", "relaxation_is_a_rough_one_from_an_extended_curve_in": "HSE06, DD-r²SCAN, HISS and r²SCAN", "relaxation_energy_eV": {"HSE06": 4.32, "DD-r²SCAN": 4.69, "HISS": 4.94, "r²SCAN": 4.11}, "phonon_energy_meV": {"HSE06": 37, "DD-r²SCAN": 38, "HISS": 39, "r²SCAN": 37}, "Huang_Rhys_factor": {"HSE06": 110.0, "DD-r²SCAN": 120.0, "HISS": 120.0, "r²SCAN": 110.0}}], "electron_capture": {"reaction": "Ga_Hf–N_O(0) + e⁻ → Ga_Hf–N_O(-1)", "centre": "neutral", "energy_released_eV": {"HSE06": 3.46, "DD-r²SCAN": 4.06, "HISS": 3.9, "r²SCAN": 3.29}, "barrier_rests_on_an_extended_curve_in": "HSE06, DD-r²SCAN, HISS and r²SCAN", "barrier_on_the_curves_eV": {"DD-r²SCAN": 0.05, "r²SCAN": 0.09}, "Marcus's_barrier_eV": {"HSE06": 0.0, "HISS": 0.0}, "absorbed_light_that_frees_the_carrier_eV": {"DD-r²SCAN": 6.28, "HISS": 6.4}, "direct_multiphonon_cross_section_at_300_K_cm²": {"HSE06": 3.4e-16, "DD-r²SCAN": 2.7e-15, "HISS": 1.4e-16, "r²SCAN": 6e-16}, "its_range_among_the_hybrids_in_decades": 1.3, "in_HSE06": {"coupling_eV_per_u½Å": 0.012, "coupling_taken_at": "Ga_Hf–N_O(-1)", "Sommerfeld_factor_at_300_K": 1.0, "coefficient_at_300_K_cm³_per_s": 3e-09, "cross_section_cm²": {"150 K": 1.6e-16, "450 K": 6.1e-16}, "its_activation_energy_near_300_K_eV": 0.04}}, "hole_capture": {"reaction": "Ga_Hf–N_O(-1) + h⁺ → Ga_Hf–N_O(0)", "centre": "attractive", "energy_released_eV": {"HSE06": 2.16, "DD-r²SCAN": 2.27, "HISS": 2.6, "r²SCAN": 1.18}, "barrier_on_the_curves_eV": {"HSE06": 0.01, "DD-r²SCAN": 0.0, "HISS": 0.01}, "Marcus's_barrier_eV": {"HSE06": 0.1, "HISS": 0.08}, "emitted_light_eV": {"DD-r²SCAN": 0.05, "HISS": 0.1}, "no_cross_section": "No usable electron–phonon coupling was obtained."}, "agreement_between_methods": {"the_level_lies": {"in the gap's lower half": "HSE06, DD-r²SCAN, HISS and r²SCAN"}, "the_lower_barrier_on_the_curves_is": {"the hole's": "HSE06 and HISS", "neither, within 0.05 eV or both too high": "DD-r²SCAN", "the electron's": "r²SCAN"}, "the_electron's_capture_is": {"not inverted": "HSE06, DD-r²SCAN, HISS and r²SCAN"}, "the_hole's_capture_is": {"not inverted": "HSE06 and r²SCAN", "inverted": "DD-r²SCAN and HISS"}, "range_of_λ_among_the_hybrids_as_percent_of_its_mean": 12}, "atoms_in_HSE06": {"orbital_that_takes_the_carrier": "By Löwdin's projections at x = 0.5 and one k-point, which can make like atoms differ, it has 61% on N1 (mostly p) and 21% on O1 (mostly p), and 1% on the half of the atoms that is furthest from the defect.", "bonds_and_near_distances_that_change_most_Å_from_0_to_-1": ["O1–N1 1.495 → 2.680", "O1–Hf3 3.191 → 2.167", "Zr2–N1 2.942 → 3.187", "Hf2–O10 2.456 → 2.309", "O8–Hf1 2.108 → 2.239", "Zr2–O9 2.172 → 2.296"], "columns": "atom | place at x = 0, in Å from the defect's middle | move to x = 1, in Å | moments at x = 0 and 1, in μB | Bader charges likewise", "nearest_atoms": ["Ga1 | 0.59 -0.65 0.46 | 0.06 -0.02 0.01 | 0.00 0.02 | 1.97 1.97", "N1 | -0.59 0.65 -0.46 | 0.25 0.13 0.08 | 0.00 0.76 | -0.96 -1.24", "O1 | -2.05 0.32 -0.50 | -0.92 -0.04 0.09 | 0.00 0.04 | -0.96 -1.37", "O2 | 1.07 0.28 2.15 | 0.01 0.00 0.04 | 0.00 0.01 | -1.35 -1.35", "O3 | -0.81 -1.70 1.47 | 0.02 -0.01 0.02 | 0.00 0.00 | -1.37 -1.36", "O4 | 2.17 0.35 -0.41 | 0.14 -0.05 0.03 | 0.00 0.02 | -1.36 -1.35", "O5 | 1.49 -2.03 -0.90 | 0.02 -0.01 0.00 | 0.00 0.00 | -1.37 -1.38", "O6 | 1.80 -2.09 1.60 | 0.01 0.01 0.00 | 0.00 0.00 | -1.36 -1.37", "Hf1 | -2.07 2.12 0.44 | -0.03 -0.18 -0.10 | 0.00 0.02 | 2.71 2.74", "Zr1 | 0.18 1.91 -2.22 | 0.03 0.01 -0.01 | 0.00 0.02 | 2.71 2.70", "O7 | -1.03 3.32 -0.93 | -0.03 -0.04 -0.01 | 0.00 0.01 | -1.39 -1.39", "Zr2 | -2.33 -0.79 -2.34 | -0.10 0.04 0.11 | 0.00 0.01 | 2.73 2.73", "O8 | -0.81 3.35 1.60 | -0.03 -0.03 -0.02 | 0.00 0.01 | -1.38 -1.39", "Hf2 | -2.10 -3.09 0.32 | 0.00 0.01 -0.01 | 0.00 0.00 | 2.78 2.77", "O9 | -0.81 -1.75 -3.56 | -0.01 0.02 0.03 | 0.00 0.00 | -1.38 -1.39", "O10 | -3.78 -1.83 -0.96 | 0.01 -0.24 0.02 | 0.00 0.00 | -1.38 -1.38", "Hf3 | -4.90 -0.81 0.40 | 0.15 0.08 -0.07 | 0.00 0.00 | 2.75 2.77"]}, "curves_in_HSE06": {"columns": "x | Q in u½Å | the cell's energy in eV above its own minimum, of Ga_Hf–N_O(0) | of Ga_Hf–N_O(-1). Brackets mark a point that the curve leaves out, as one charge's electrons are changing their state there or before it, and a dash one that wasn't obtained.", "points": ["-0.30 | -1.92 | 2.675 | (6.154)", "-0.24 | -1.55 | 1.459 | (4.939)", "-0.18 | -1.11 | 0.632 | (4.114)", "-0.13 | -0.80 | 0.288 | (3.771)", "0.00 | 0.00 | 0.000 | (3.485)", "0.12 | 0.79 | 0.157 | 3.230", "0.25 | 1.58 | 0.482 | 2.416", "0.38 | 2.37 | 0.842 | 1.676", "0.50 | 3.16 | 1.170 | 1.100", "0.62 | 3.95 | 1.435 | 0.654", "0.75 | 4.73 | 1.636 | 0.315", "0.88 | 5.52 | 1.801 | 0.087", "1.00 | 6.31 | 1.988 | 0.000", "1.16 | 7.34 | 2.416 | 0.198", "1.28 | 8.05 | 2.967 | 0.647", "1.39 | 8.74 | 3.844 | 1.453", "1.49 | 9.39 | 5.099 | 2.660"]}, "host_crystal": {"primitive_cell_Å": ["0.0000 5.0511 0.0000", "-0.0077 0.0000 5.0781", "5.2654 0.0000 -0.0080"], "supercell_matrix": [[-2, 1, -1], [1, -2, -1], [-1, -2, 1]], "nearest_image_Å": 12.5, "means_over_directions_in_r²SCAN": {"optical_permittivity": 4.88, "static_permittivity": 23.6, "mean_longitudinal_optical_phonon_meV": 83}, "masses_of_one_band_and_valley_in_HSE06": {"electron": {"density_of_states": 1.8, "harmonic_mean": 1.8}, "hole": {"density_of_states": 2.5, "harmonic_mean": 1.7}}}, "notes_on_the_results": {"notes_with_values_in_HSE06_unless_they_name_another_method": ["Ga_Hf–N_O(0) is never the lowest charge (a negative U), by at least 0.23 eV: +1 and -2 are equal at 2.36 eV from the valence band's edge, though their lowest states and its own aren't all on one kind of site.", "At the other charge's structure Ga_Hf–N_O(0) has a lower electronic state than the one whose values are given: by 0.63 eV in HSE06 (net spin 2 μB), 0.82 eV in DD-r²SCAN (net spin 2 μB), 0.85 eV in HISS (net spin 2 μB) and 0.53 eV in r²SCAN (net spin 2 μB).", "Ga_Hf–N_O(-1) is never the lowest charge (a negative U), by at least 0.03 eV: +1 and -2 are equal at 2.36 eV from the valence band's edge, though their lowest states and its own aren't all on one kind of site.", "In HSE06, DD-r²SCAN, HISS and r²SCAN an atom moves by over 0.6 Å, so one straight vibration describes the change only roughly."]}, "run_times": ["HSE06 relaxation and search for lower electronic states in our DFT code, 3 runs (144 atoms): 29 to 80 s each on one H100.", "HSE06 in our DFT code: both charges' relaxations, the points of both curves, and the searches for lower electronic states (144 atoms): 351 s on one H100.", "HSE06 relaxation of the perfect supercell, and band edges in the primitive cell, in our DFT code (144 atoms): 24 s on one H200.", "HSE06 electron–phonon couplings with the band edges in our DFT code (144 atoms): 113 s on one H100.", "DD-r²SCAN in our DFT code: both charges' relaxations, the points of both curves, and the searches for lower electronic states (144 atoms): 529 s on one H100.", "DD-r²SCAN relaxation of the perfect supercell, and band edges in the primitive cell, in our DFT code (144 atoms): 24 s on one H200.", "HISS in our DFT code: both charges' relaxations, the points of both curves, and the searches for lower electronic states (144 atoms): 433 s on one H100.", "HISS relaxation of the perfect supercell, and band edges in the primitive cell, in our DFT code (144 atoms): 34 s on one H200.", "r²SCAN in our DFT code: both charges' relaxations, the points of both curves, and the searches for lower electronic states (144 atoms): 1,636 s on 32 vCPUs (AMD EPYC 9755).", "r²SCAN relaxation of the perfect supercell, and band edges in the primitive cell, in our DFT code (144 atoms): 17 s on 32 vCPUs (AMD EPYC)."]}